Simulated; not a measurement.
{"formula": "Lu2Mo3Si4", "space_group": "Pnma", "property": "Bader charges", "method": {"name": "r²SCAN, with Bader's analysis of the density", "program": "our DFT code", "known_error": "In our tests on over 100 crystals, our DFT code's and VASP's mean charges of an element differed by 0.01 e in the median, and by about 0.3 e at most, in perchlorates, where our DFT code's match a calculation with all the electrons."}, "notes": ["Sites are numbered by element in the order of the structure's list, and are given only where an element's atoms differ by 0.05 e or more.", "A Bader charge is not an oxidation state: in a salt it's usually smaller, and in an alloy it also counts how the atoms share the space.", "Our own script averages the atoms' charges, and gives any maximum of the density on a bond between two like atoms of a non-metal or metalloid to those atoms.", "Electrons between the atoms, as in an electride, count as an atom's unless the density has a maximum there."], "caution": "The crystal's structure or ground state is in some doubt; see the notes after the results.", "values": {"mean_charges_e": {"Lu": 1.53, "Mo": 0.16, "Si": -0.89}, "charges_of_unlike_sites_e": {"Mo1": 0.23, "Mo2": 0.13, "Si1": -0.7, "Si2": -0.95, "Si3": -0.95}, "mean_basin_volumes_Å3": {"Lu": 13.7, "Mo": 16.4, "Si": 17.2}}, "structure": {"cell": {"a": 6.64, "b": 12.771, "c": 6.863}, "sites": [["Lu", "8d", 0.0023, 0.0938, 0.1686], ["Mo", "4c", 0.1656, 0.25, 0.4963], ["Mo", "8d", 0.1699, 0.6239, 0.3328], ["Si", "4c", 0.0345, 0.25, 0.8688], ["Si", "4c", 0.3006, 0.25, 0.132], ["Si", "8d", 0.1609, 0.046, 0.5397]], "relaxed_in": "r²SCAN", "starting_structure": "a calculated one from the Materials Project"}, "ground_state": {"method": "r²SCAN", "program": "our DFT code", "energy_above_hull_meV_per_atom": 0, "magnetic_order": "none"}, "notes_on_the_results": {"notes": ["The remaining notes are on the crystal's structure and ground state.", "Learned potentials relaxed some other structures of this formula and put them higher, and DFT didn't calculate them, so one may still be lower."]}, "run_times": {"this_property": ["Our DFT code, r²SCAN single point with Bader charges (36 atoms, 180 k-points): 66 s on 16 vCPUs (AMD EPYC)."]}}